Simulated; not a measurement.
{"formula": "HoVO4", "space_group": "I4_1/a", "property": "effective masses", "method": {"name": "r²SCAN without spin–orbit coupling or phonons, as the bare bands' conductivity masses, averaged over each edge's carriers at 300 K", "program": "Our DFT code and BoltzTraP2 26.3.1"}, "notes": ["A carrier's mass is the harmonic mean over directions.", "The distance to the next band is the least at one k-point, among the states within 0.1 eV of the edge.", "Real 4f levels, which are left out, can lie within the gap, and then take the place of a band edge.", "The remaining notes are on the crystal's structure and ground state.", "A real form can lie above another if it is made at high pressure or temperature. DFT can also misrank two forms, as r²SCAN puts rutile above anatase, and hcp Co above bcc.", "Ho is calculated as trivalent, with its 4f electrons held in the core, so their moment and levels are left out. Its PAW file is pslibrary's, regenerated with an added f projector that was set by agreement with VASP.", "The gap in r²SCAN is usually too narrow, but the 4f levels that are left out, above all Pr's and Tb's, can really lie inside a wide gap, and make the real one narrower still."], "caution": "Some of these results are doubtful; see the notes after them.", "values": {"electron_mass_mₑ": 3.1, "electron_masses_by_direction_mₑ": {"in the ab plane": 2.3, "along c": 11}, "electron_density_of_states_mass_mₑ": 3.5, "effective_density_of_conduction_states_at_300_K_per_cm3": 1.6e+20, "conduction_bottom_at": "Γ", "distance_to_the_next_conduction_band_eV": 0.0, "hole_mass_mₑ": 3.0, "hole_masses_by_direction_mₑ": {"in the ab plane": 2.2, "along c": 10}, "hole_density_of_states_mass_mₑ": 5.8, "effective_density_of_valence_states_at_300_K_per_cm3": 3.5e+20, "valence_top_at": "Γ", "distance_to_the_next_valence_band_eV": 0.0}, "structure": {"origin_choice": 2, "cell": {"a": 5.004, "c": 11.116}, "sites": [["Ho", "4a", 0, 0.25, 0.125], ["V", "4b", 0, 0.25, 0.625], ["O", "16f", 0.1465, 0.0045, 0.2942]], "relaxed_in": "r²SCAN", "starting_structure": "a calculated one from the Materials Project"}, "ground_state": {"method": "r²SCAN", "program": "our DFT code", "energy_above_hull_meV_per_atom": 22, "magnetic_order_without_4f_moments": "none"}, "notes_on_the_results": {"notes": ["Two bands meet at the valence top, to within 5 meV.", "The remaining notes are on the crystal's structure and ground state.", "The crystal lies 22 meV per atom above another structure of this formula, a measured one (COD 1526061) in space group I4_1/amd."], "on_the_method": {"known_error": "We have no test on bands as narrow as its electrons', whose masses depend strongly on the functional, and whose real carriers often hop as small polarons."}}, "run_times": {"this_property": ["Our DFT code, r²SCAN single point with band energies (12 atoms, 75 k-points, bands at 67 k-points): 11 s on 4 vCPUs (AMD EPYC).", "Our DFT code, r²SCAN single point with band energies, 4 runs (12 atoms, 75 k-points): from 7 s to 15 s (both of those: bands at 320 k-points) on 16 vCPUs (AMD EPYC), summing to 42 s.", "BoltzTraP2, band interpolation and Boltzmann transport (12 atoms, 8 bands, 586 irreducible k-points): 12 s on 4 vCPUs (AMD EPYC).", "Together these used 13 vCPU-minutes."]}}